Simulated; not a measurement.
{"material": "CaPdIn2", "space_group": "Cmcm (63)", "method": "Plane-wave PAW DFT in our DFT code, on a perfect, fully ordered crystal, which may really be disordered, or stable only at another pressure or temperature. The main method, r²SCAN, relaxed it at 0 K within its space group, and searched its primitive cell for a lower electronic or magnetic state. Its Fermi surface is in r²SCAN, PBEsol, LAK (the meta-GGA of Lebeda, Aschebrock and Kümmel), HSE06 and r²SCAN with spin–orbit coupling, all from that structure and any moments, with no further search. Spin–orbit coupling is left out unless it's named. The interpolated bands were cut into sheets at a row of energies, for a thermal mean at 295 K, and Chambers's formula was summed over the electrons' semiclassical orbits on them, without magnetic breakdown. Except in any section on phonons, the scattering isn't calculated. Every state is assumed to have either the same mean free path λ or the same relaxation time, whose size then cancels from the weak-field Hall coefficient. In r²SCAN, PBEsol, LAK, HSE06 and r²SCAN with spin–orbit coupling the sheets are the program's coarser ones, since the run with the usual ones failed. The Hall tensors for assumed scattering in r²SCAN, PBEsol, LAK, HSE06 and r²SCAN with spin–orbit coupling, at 295 K, and any bands' parts of them, come instead from further runs, in which our own code summed the weak-field limit of Chambers's formula over the sheets' triangles, with no orbits. Those sheets were cut at the usual accuracy, though in r²SCAN, PBEsol, LAK, HSE06 and r²SCAN with spin–orbit coupling without the program's optional refinement.", "definitions": "The Hall tensor R is that of E = (R B) × J, and is negative for electrons. Its mean is a third of its trace. The Hall density is 1/|eR|, from that mean, and counts the carriers only for a single round pocket. ρλ is the resistivity times an equal path, and its mean is that of the mean conductivity. The Hall mobility is the size of the mean R over the mean resistivity, so in an anisotropic metal it mixes directions. It's left out where the anisotropy is extreme, or puts it above the mobility for every choice of axes. The ballistic conductance is per area of the named plane. x lies along a, y in the plane of a and b, and z at right angles to both.", "tests": "Our tests, as shares of a Hall tensor's largest component (or of 0.5e-10 m³/C, if that is more), for assumed scattering: in the main method, finer meshes and sheets moved about 4,000 metals' tensors at 0 K by a median 0.3%, about one in 100 by over 10%, and the worst by 56%. Our own sum over the triangles stands in for the orbits where the usual sheets failed, where ρλ differs over tenfold between directions, or where the tensors at 0 and 295 K lie very far apart. In PBEsol, VASP with BoltzTraP2 repeated 131 cells of up to 8 atoms within a median 2.5% for equal paths and 5% for equal times, though a tenth were over about 20% off, and the worst 73%. The finer settings moved the mean transverse magnetoresistance at 100 T nm by a median 0.3% of itself and up to 20%, where it's over 0.001%. HSE06's k-mesh is twice as coarse as the others', and neither it nor the phonons' meshes were tested.", "lab_check": "Our Hall coefficients missed their lab check, which was fixed beforehand for equal paths. In 15 nonmagnetic compounds at room temperature, two of them silicides and none an aluminide, the main method's differed from the measured ones by a median 59%, with one sign wrong, and 5 of 14 elements' signs were wrong too. For equal times the compounds' differed by 57%, with no sign wrong. With the phonons' own scattering they differed by 39%, with no sign wrong, in the 14 that gave a value. Most of the measurements are of films or were read off figures, and three doubtful ones were left out. Other studies of three of our worst misses, which we looked for only afterwards, differ from those used by up to tenfold and lie nearer to ours, so these figures may overstate our errors up to twofold.", "series": ["Crystals in Cmcm with 4 In, 2 Pd and 2 X in the primitive cell: Hall coefficients", "Crystals in Cmcm with 2 Ca, 4 In and 2 X in the primitive cell: Hall coefficients"], "doubts": ["Some of these results are doubtful; see the notes after them."], "with_the_phonons'_scattering": "Its phonons weren't calculated, so its stability is unchecked too.", "Hall_coefficient_at_295_K_for_assumed_scattering_1e-10_m3_C": {"r²SCAN": {"equal_mean_free_paths": {"field along a": -0.701, "field along b": 4.07, "field along c": -1.07, "mean": 0.765}, "equal_relaxation_times": {"field along a": -0.393, "field along b": 3.31, "field along c": 1.34, "mean": 1.42}}, "PBEsol": {"equal_mean_free_paths": {"field along a": -0.798, "field along b": 3.5, "field along c": -0.767, "mean": 0.646}, "equal_relaxation_times": {"field along a": -0.631, "field along b": 2.92, "field along c": 1.18, "mean": 1.15}}, "LAK": {"equal_mean_free_paths": {"field along a": -0.739, "field along b": 4.21, "field along c": -1.0, "mean": 0.821}, "equal_relaxation_times": {"field along a": -0.621, "field along b": 3.26, "field along c": 1.16, "mean": 1.26}}, "HSE06": {"equal_mean_free_paths": {"field along a": -0.735, "field along b": 4.15, "field along c": -0.745, "mean": 0.891}, "equal_relaxation_times": {"field along a": -0.777, "field along b": 2.4, "field along c": 1.37, "mean": 0.996}}, "r²SCAN with spin–orbit coupling": {"equal_mean_free_paths": {"field along a": -0.787, "field along b": 3.77, "field along c": -1.1, "mean": 0.628}, "equal_relaxation_times": {"field along a": -0.396, "field along b": 3.14, "field along c": 1.22, "mean": 1.32}}}, "its_mean_for_equal_paths": {"sign": "All 5 methods with a value have it positive, though they share that assumption.", "range_across_methods_1e-10_m3_C": 0.263, "as_percent_of_their_mean_size": 35.0}, "from_that_mean": {"r²SCAN": {"sign": "as of holes", "Hall_density_1e22_per_cm3": 8.16, "Hall_density_per_atom": 1.86, "Hall_mobility_for_each_nm_of_path_cm2_V_s": 0.485}, "PBEsol": {"sign": "as of holes", "Hall_density_1e22_per_cm3": 9.66, "Hall_density_per_atom": 2.2, "Hall_mobility_for_each_nm_of_path_cm2_V_s": 0.423}, "LAK": {"sign": "as of holes", "Hall_density_1e22_per_cm3": 7.6, "Hall_density_per_atom": 1.73, "Hall_mobility_for_each_nm_of_path_cm2_V_s": 0.522}, "HSE06": {"sign": "as of holes", "Hall_density_1e22_per_cm3": 7.0, "Hall_density_per_atom": 1.59, "Hall_mobility_for_each_nm_of_path_cm2_V_s": 0.56}, "r²SCAN with spin–orbit coupling": {"sign": "as of holes", "Hall_density_1e22_per_cm3": 9.94, "Hall_density_per_atom": 2.26, "Hall_mobility_for_each_nm_of_path_cm2_V_s": 0.39}}, "by_band_in_r²SCAN_for_equal_paths": {"about": "The bands near the Fermi level, upwards in energy, but for those with next to no part. Two that a screw axis sticks together on a face of the zone count as one.", "bands": [{"percent_of_the_conductivity": 1.6, "part_of_the_mean_Hall_coefficient_1e-10_m3_C": 0.584}, {"percent_of_the_conductivity": 53.6, "part_of_the_mean_Hall_coefficient_1e-10_m3_C": 2.59}, {"percent_of_the_conductivity": 44.7, "part_of_the_mean_Hall_coefficient_1e-10_m3_C": -2.41}]}, "magnetoresistance": {"about": "The rise of the resistivity in a field, in % and to no finer than 0.001, for equal paths. It depends only on the field times the path. A mean is over fields and currents along x, y and z. These values have no lab check.", "transverse_mean": {"r²SCAN": {"100 T nm": 2.6, "1000 T nm": 55.0}, "PBEsol": {"100 T nm": 2.8, "1000 T nm": 57.0}, "LAK": {"100 T nm": 2.6, "1000 T nm": 55.0}, "HSE06": {"100 T nm": 2.7, "1000 T nm": 56.0}, "r²SCAN with spin–orbit coupling": {"100 T nm": 3.4, "1000 T nm": 78.0}}, "longitudinal_mean": {"r²SCAN": {"100 T nm": 0.97, "1000 T nm": 21.0}, "PBEsol": {"100 T nm": 1.1, "1000 T nm": 22.0}, "LAK": {"100 T nm": 0.92, "1000 T nm": 21.0}, "HSE06": {"100 T nm": 1.0, "1000 T nm": 21.0}, "r²SCAN with spin–orbit coupling": {"100 T nm": 0.91, "1000 T nm": 17.0}}, "in_r²SCAN_at_100_T_nm": {"field along x": {"current along x": 0.47, "current along y": 2.7, "current along z": 2.0}, "field along y": {"current along x": 1.3, "current along y": 1.2, "current along z": 5.7}, "field along z": {"current along x": 0.92, "current along y": 2.9, "current along z": 1.3}}}, "Fermi_surface": {"r²SCAN": {"rho_lambda_1e-16_ohm_m2": {"along a": 15.9, "along b": 21.2, "along c": 12.4, "mean": 15.8}, "mean_speed_1e5_m_s": 7.54, "ballistic_conductance_1e15_S_m2": {"(001)": 0.553, "(100)": 0.474, "(010)": 0.378, "(110)": 0.466, "(101)": 0.493, "(011)": 0.512, "(111)": 0.482}}, "PBEsol": {"rho_lambda_1e-16_ohm_m2": {"along a": 15.7, "along b": 19.7, "along c": 12.2, "mean": 15.3}, "mean_speed_1e5_m_s": 7.24, "ballistic_conductance_1e15_S_m2": {"(001)": 0.567, "(100)": 0.483, "(010)": 0.398, "(110)": 0.477, "(101)": 0.505, "(011)": 0.53, "(111)": 0.494}}, "LAK": {"rho_lambda_1e-16_ohm_m2": {"along a": 15.8, "along b": 20.6, "along c": 12.6, "mean": 15.7}, "mean_speed_1e5_m_s": 7.68, "ballistic_conductance_1e15_S_m2": {"(001)": 0.546, "(100)": 0.476, "(010)": 0.387, "(110)": 0.469, "(101)": 0.494, "(011)": 0.509, "(111)": 0.484}}, "HSE06": {"rho_lambda_1e-16_ohm_m2": {"along a": 15.8, "along b": 20.5, "along c": 13.1, "mean": 15.9}, "mean_speed_1e5_m_s": 8.41, "ballistic_conductance_1e15_S_m2": {"(001)": 0.535, "(100)": 0.475, "(010)": 0.386, "(110)": 0.467, "(101)": 0.489, "(011)": 0.499, "(111)": 0.479}}, "r²SCAN with spin–orbit coupling": {"rho_lambda_1e-16_ohm_m2": {"along a": 15.8, "along b": 21.6, "along c": 13.0, "mean": 16.1}, "mean_speed_1e5_m_s": 7.39, "ballistic_conductance_1e15_S_m2": {"(001)": 0.533, "(100)": 0.472, "(010)": 0.372, "(110)": 0.463, "(101)": 0.488, "(011)": 0.495, "(111)": 0.476}}}, "at_0_K": {"Hall_coefficient_1e-10_m3_C": {"r²SCAN": {"equal_mean_free_paths": {"field along a": -0.417, "field along b": 4.15, "field along c": -1.31, "mean": 0.806}, "equal_relaxation_times": {"field along a": -0.287, "field along b": 3.41, "field along c": 1.28, "mean": 1.47}}}, "largest_change_of_a_component_with_finer_meshes_and_sheets_in_r²SCAN": {"equal_mean_free_paths": {"1e-10_m3_C": 0.02, "percent_of_the_largest_component": 0.5}, "equal_relaxation_times": {"1e-10_m3_C": 0.009, "percent_of_the_largest_component": 0.3}}}, "copper_calculated_likewise": {"Hall_coefficient_at_295_K_1e-10_m3_C": {"with_the_phonons'_scattering": {"r²SCAN": -0.399, "PBEsol": -0.389, "RPBE": -0.477}, "equal_mean_free_paths": {"r²SCAN": -0.357, "PBEsol": -0.358, "LAK": -0.35, "HSE06": -0.375}, "equal_relaxation_times": {"r²SCAN": -0.452, "PBEsol": -0.453, "LAK": -0.444, "HSE06": -0.472}}, "transverse_magnetoresistance_at_100_T_nm_percent": {"r²SCAN": 0.027, "PBEsol": 0.027, "LAK": 0.027, "HSE06": 0.028}}, "structure_in_r²SCAN": {"conventional_cell": {"lengths_A": [4.4754, 10.4113, 7.8069], "angles_deg": [90.0, 90.0, 90.0]}, "primitive_vectors_A": [[2.2377, -5.2056, 0.0], [2.2377, 5.2056, 0.0], [0.0, 0.0, 7.8069]], "fractional_sites": [["Ca", 0.9341, 0.0659, 0.25], ["Ca", 0.0659, 0.9341, 0.75], ["Pd", 0.2165, 0.7835, 0.25], ["Pd", 0.7835, 0.2165, 0.75], ["In", 0.6453, 0.3547, 0.0531], ["In", 0.3547, 0.6453, 0.5531], ["In", 0.6453, 0.3547, 0.4469], ["In", 0.3547, 0.6453, 0.9469]]}, "notes_on_the_results": {"doubts": ["In HSE06 the program warned of a possible lower state, with a gap or unpaired spins, though true metals can get that warning too. None was searched for.", "For a field along at least one axis, the Hall coefficient's sign depends on the scattering.", "In r²SCAN its bands' parts of the mean Hall coefficient for equal paths nearly cancel, so unequal scattering could change even its sign."]}, "run_times": ["r²SCAN relaxation of the crystal, with a search for lower electronic states, in our DFT code (8 atoms): 474 s on 32 vCPUs (Intel Xeon).", "r²SCAN Fermi sheets at 295 K, with their orbits in a magnetic field, in our DFT code, in which at least one calculation stopped for want of memory: 83 s on 16 vCPUs (Intel Xeon).", "r²SCAN Fermi sheets at 295 K, with their orbits in a magnetic field, in our DFT code (8 atoms): 163 s on 16 vCPUs (Intel Xeon).", "r²SCAN Fermi sheets at 0 K, with their orbits in a magnetic field, in our DFT code, 2 runs (8 atoms): 61 to 91 s each on 16 vCPUs (AMD EPYC 9755, Intel Xeon).", "PBEsol Fermi sheets at 295 K, with their orbits in a magnetic field, in our DFT code, in which at least one calculation stopped for want of memory: 46 s on 16 vCPUs (Intel Xeon).", "PBEsol Fermi sheets at 295 K, with their orbits in a magnetic field, in our DFT code (8 atoms): 108 s on 16 vCPUs (Intel Xeon).", "LAK Fermi sheets at 295 K, with their orbits in a magnetic field, in our DFT code, in which at least one calculation stopped for want of memory: 130 s on 16 vCPUs (Intel Xeon).", "LAK Fermi sheets at 295 K, with their orbits in a magnetic field, in our DFT code (8 atoms): 189 s on 16 vCPUs (Intel Xeon).", "HSE06 Fermi sheets at 295 K, with their orbits in a magnetic field, in our DFT code, in which at least one calculation stopped for want of memory: 154 s on 16 vCPUs (Intel Xeon).", "HSE06 Fermi sheets at 295 K, with their orbits in a magnetic field, in our DFT code (8 atoms): 91 s on 16 vCPUs (Intel Xeon).", "r²SCAN with spin–orbit coupling Fermi sheets at 295 K, with their orbits in a magnetic field, in our DFT code, in which at least one calculation stopped for want of memory: 152 s on 16 vCPUs (AMD EPYC).", "r²SCAN with spin–orbit coupling Fermi sheets at 295 K, with their orbits in a magnetic field, in our DFT code (8 atoms): 280 s on 16 vCPUs (AMD EPYC 9755).", "r²SCAN Fermi sheets at 295 K, for the sum over their triangles, in our DFT code (8 atoms): 60 s on 16 vCPUs (AMD EPYC).", "PBEsol Fermi sheets at 295 K, for the sum over their triangles, in our DFT code (8 atoms): 54 s on 16 vCPUs (Intel Xeon).", "LAK Fermi sheets at 295 K, for the sum over their triangles, in our DFT code (8 atoms): 186 s on 16 vCPUs (Intel Xeon).", "HSE06 Fermi sheets at 295 K, for the sum over their triangles, in our DFT code (8 atoms): 190 s on 16 vCPUs (Intel Xeon).", "r²SCAN with spin–orbit coupling Fermi sheets at 295 K, for the sum over their triangles, in our DFT code, in which at least one calculation stopped for want of memory: 106 s on 16 vCPUs (AMD EPYC).", "r²SCAN with spin–orbit coupling Fermi sheets at 295 K, for the sum over their triangles, in our DFT code (8 atoms): 115 s on 32 vCPUs (AMD EPYC)."]}